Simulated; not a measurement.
{"formula": "Ba2In2O5", "space_group": "Pmm2", "property": "lattice thermal conductivity", "of": {"temperature_K": 600}, "method": {"name": "the phonons' Boltzmann equation with three-phonon, four-phonon and isotope scattering, and wave-like tunnelling between branches, on forces from r²SCAN", "program": "The DFT code, phono3py 4.13 and FourPhonon 1.3, with our own scripts for the force constants", "known_error": "In our tests near 300 K, some in PBEsol, crystals that were too anharmonic for this method or had imaginary modes came out at 0.3 to 4 times the measured value."}, "notes": ["The crystal is taken as perfectly ordered, and any mixing of its elements on one kind of site, as in a solid solution, would usually lower the conductivity, and greatly if their masses differ widely.", "An element's sites are numbered in the order in which the structure lists them.", "Wavevectors q are in the reciprocal axes of the conventional cell.", "The remaining notes are on the crystal's structure and ground state.", "The gap of an oxide of Zn, Cd, In or tetravalent Sn in r²SCAN is often half the real one."], "caution": "Some of these results are doubtful; see the notes after them.", "values": {"conductivity_W_per_m_K": null}, "structure": {"cell": {"a": 4.12, "b": 8.627, "c": 4.253}, "sites": [["Ba", "2g", 0, 0.2176, 0], ["In", "1c", 0.5, 0, 0.4905], ["In", "1d", 0.5, 0.5, 0.5727], ["O", "1a", 0, 0, 0.5058], ["O", "1b", 0, 0.5, 0.7631], ["O", "1c", 0.5, 0, 0.9905], ["O", "2h", 0.5, 0.2723, 0.4477]], "relaxed_in": "r²SCAN", "starting_structure": "a calculated one from the Alexandria database"}, "ground_state": {"method": "r²SCAN", "program": "dft", "energy_above_hull_meV_per_atom": 60, "magnetic_order": "none"}, "notes_on_the_results": {"notes": ["The conductivity isn't settled, since at 600 K the calculated widths of its phonons are on average 10.3% of their frequencies, and we trust this perturbation theory only up to 8%. The fitted force constants give no imaginary phonon.", "The solution itself came to 1.41 W/(m K), as a mean over directions. That and the figures below may be far off, and count as no values. In our tests, crystals that were too anharmonic mostly came out at 0.4 to 0.9 times their measured conductivities, but CuI at 4 times. The force constants were fitted to the forces in 158 randomly displaced supercells, with Born charges found by perturbation theory with r²SCAN.", "By direction, the solution came to 1.69 W/(m K) along a, 1.39 along b and 1.16 along c.", "The heat capacity is 2.37 MJ/(m³ K). In displacements as large as classical thermal motion's, the cubic forces are 25% of the harmonic ones. The strongest bonds set that figure, which says little of a loosely held atom. Over all the modes, most of which carry little heat, the phonons' widths are on average 10.3% of their frequencies. Four-phonon collisions make 20% of the scattering of those that carry the heat.", "Half of the heat is carried by phonons below 49 cm⁻¹, and nine tenths below 289, in a spectrum that reaches 718 and whose widest gap runs from 640 to 677. Half is carried by free paths of over 8.0 nm, in modes that hold 0.75% of the heat capacity. Half is carried by phonons that are faster than 2.5 km/s, and half by those that live longer than 3.1 ps. These medians follow whichever modes still carry the heat, so more scattering can raise them.", "By frequency, in steps of 50 cm⁻¹ from zero, the shares of the heat are 51, 23, 5, 5, 4, 3, 2, 2, 1 and 1%, with 5% above 500. By branch, counted from the lowest at each wavevector, the first 6 carry 18, 30, 19, 3, 2 and 2%, and the other 21 together 26%.", "These are the 8 modes with the largest shares of the heat on this mesh of 1,183 wavevectors, each with its number of equivalent wavevectors, its frequency, speed and lifetime, and their joint share: branch 3 at q = (1/13, 0, 0), ×2, 34 cm⁻¹, 5.1 km/s, 14 ps, 3.4%; branch 2 at q = (0, 1/7, 0), ×2, 17 cm⁻¹, 3.0 km/s, 41 ps, 2.8%; branch 1 at q = (0, 1/7, 0), ×2, 15 cm⁻¹, 2.6 km/s, 49 ps, 2.5%; branch 2 at q = (1/13, 0, 0), ×2, 19 cm⁻¹, 2.9 km/s, 31 ps, 2.5%; branch 3 at q = (1/13, 1/7, 0), ×4, 45 cm⁻¹, 5.2 km/s, 5.8 ps, 2.3%; branch 2 at q = (0, 0, 1/13), ×2, 17 cm⁻¹, 2.8 km/s, 30 ps, 2.1%; branch 2 at q = (0, 1/7, 1/13), ×4, 24 cm⁻¹, 2.9 km/s, 17 ps, 2.1%; branch 2 at q = (1/13, 0, 1/13), ×4, 24 cm⁻¹, 2.6 km/s, 18 ps, 2.0%. The modes nearest Γ also stand for the longer waves that the mesh misses, so their shares, and those of the lowest frequencies, depend on the mesh. The four-phonon rates are sampled at random, so the lifetime and share of a mode that is scattered mostly that way can be far off.", "It would be 20% higher without four-phonon scattering, the same with one isotope of each element, and the same by relaxation times, which treat every collision as resisting the flow. Tunnelling between modes gives 31% of it, or 0.43 W/(m K), which is left out of the shares of the heat above. Our own correction for the longest sound waves, which phono3py's mesh samples poorly, gives 10% of the conductivity. In grains of 100 nm, whose walls scatter every phonon, it is 1.24 W/(m K), or 88% as much. That includes 0.43 W/(m K) of tunnelling, which was calculated again with the walls' scattering added to the modes' widths. Of the heat in those grains, tunnelling aside, half is carried below 61 cm⁻¹ and nine tenths below 339, and the lowest three branches carry 60%. With tunnelling, the conductivity within such a grain is 1.49 W/(m K) along a, 1.21 along b and 1.01 along c. Tunnelling isn't calculated again for the mean values without four-phonon scattering and with one isotope of each element, but is held at 0.43 W/(m K).", "By the fitted force constants, the lowest optical mode at Γ is 81 cm⁻¹, moving the atoms mostly along c, with 98% of its kinetic energy on Ba; and the lowest mode of the waves that double the cell, at q = (0, 0, 1/2), is 39 cm⁻¹, with 51% of its kinetic energy on Ba and 44% on In (42% on In1). Under 40 cm⁻¹ the fit can be off by tens of cm⁻¹, and can hide a weak instability. A mode can be low because its atoms are heavy, so these shares needn't show which atom is held most loosely.", "At 600 K its phonons are strongly damped. Heat then also shifts their frequencies, which is left out, and can change the value by a third or more.", "A separate calculation of its harmonic spectrum, by frozen waves, found no imaginary mode at its own wavevectors.", "The remaining notes are on the crystal's structure and ground state.", "Another structure of this formula, one from the Materials Project in space group Ima2, lies 59 meV per atom below the crystal."]}, "run_times": {"this_property": ["Drawing of randomly displaced supercells: 2 s on 4 vCPUs (AMD EPYC).", "r²SCAN single point, 76 runs: from 4 s (45 atoms, 2×2×2 k-mesh) to 14 s (45 atoms, 3×3×3 k-mesh) on 16 vCPUs, summing to 9.1 min.", "r²SCAN single point, 86 runs: from 14 s (27 atoms, 12 k-points) to 37 s (36 atoms, 12 k-points) on 4 vCPUs (Intel Xeon), summing to 32 min.", "r²SCAN DFPT permittivity and Born charges with their ground state (9 atoms, 100 k-points, further k-points of its own for the field's response): 13 s on 16 vCPUs (AMD EPYC).", "phono3py and FourPhonon, phonon Boltzmann transport with three-phonon scattering and randomly sampled four-phonon processes, after a fit of force constants to given forces (9 atoms, 1,183 three-phonon q-points): 3.8 min on 16 vCPUs (AMD EPYC).", "Together these used 5.6 vCPU-hours."]}}